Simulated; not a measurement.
{"material": "amorphous Ge₄₃Te₃₆S₂₁", "family": "selector and phase-change alloys", "design": {"base": "Ge", "second": "S", "second_percent": 21, "third": "Te", "third_percent": 36, "fourth": null, "fourth_percent": 0}, "nominal_atomic_percent": {"Ge": 43.0, "S": 21.0, "Te": 36.0}, "method": "One cell of this glass, which learned potentials quenched from the melt and DFT then relaxed. One cell's values scatter about the glass's. The melts were cooled under a load, which was chosen to bring six trial glasses near their measured densities. So fast a quench leaves more disorder than a real glass has, and the composition may really crystallise or unmix. VASP then calculated the cells in r²SCAN+rVV10 at one k-point, without spin. A cell counts as relaxed if no force is over 0.15 eV/Å. A learned potential proposes how the ions follow a strain or a field, and directions in which it slides are pinned. That can leave one cell's modulus a fifth too high. The moduli are Voigt's averages, an upper bound. Neighbours are counted within 0.4 Å of the sum of their covalent radii but not across four-membered rings, and their means are over the atoms. The mean bond length averages each kind of bond's median. The formation energy is from the elements' crystals and molecules, whose runs had their own cutoff and k-meshes, with no correction. The electrons' responses are plain r²SCAN's. The spectrum is of independent electrons on a finer mesh, with the empty bands raised by HSE06's shift. Tauc's line is fitted where α is 100,000 to 400,000 per cm. The index is at 1550 nm, from that spectrum alone. The index leaves out the defects' absorption, below the Tauc gap or under 0.25 eV in r²SCAN. A nearly gapless cell's index can be a fifth from the others'.", "check_against_measurements": {"summary": "Against measurements on chalcogenide films and glasses, this method's mean error, and its root-mean-square error in a change, were: density 3% low and 4% (32 cases, and 1 with no value); Young's modulus 14% low and 20% (32 cases); index 7% high and 11% (18 cases); dielectric constant κ 4% high and 24% (8 cases, and 2 with no value); Tauc gap 22% low and 29% (27 cases). Over amorphous materials of all sorts, they were 1% high and 2% for 50 bond lengths, and 1% high and 13% for 53 coordination numbers. Between like materials the Tauc gap did no better than predicting no change. There were too few cases to judge dielectric constant κ. No formation energy or thermal conductivity was compared.", "properties": {"density": {"bar": "met", "least_change_taken_as_resolved": "10%"}, "Young's modulus": {"bar": "missed, with an error in a change of 20%, against a bar of 13% and 44% for predicting no change", "least_change_taken_as_resolved": "22%"}, "refractive index": {"bar": "missed, with an error in a change of 11%, against a bar of 3.5% and 22% for predicting no change", "least_change_taken_as_resolved": "13%"}, "mean bond length": {"bar": "missed, with an error in a change of 2.7% among films, against a bar of 2% and 22% for predicting no change", "least_change_taken_as_resolved": "4%"}, "mean coordination number": {"bar": "missed, with an error in a change of 13% (15% among films), against a bar of 10% and 69% for predicting no change", "least_change_taken_as_resolved": "17%"}}, "failed": {"Tauc gap, between like materials": "an error in a change of 29%, against a bar of 9% and 24% for predicting no change"}}, "atoms_in_the_cell": {"Ge": 43, "S": 21, "Te": 36}, "density_g_per_cm3": 4.688, "youngs_modulus_gpa": 25.397, "mean_coordination": 2.84, "mean_bond_length_angstrom": 2.539, "formation_energy_ev_per_atom": -0.051, "bulk_modulus_gpa": 18.507, "shear_modulus_gpa": 9.989, "failures": [], "structure_from_the_learned_potential": {"cubic_cell_side_angstrom": 14.323, "positions_angstrom": {"Ge": [[6.596, 5.859, 12.684], [11.442, 0.632, 4.889], [3.427, 4.548, 0.72], [11.448, 11.343, 12.153], [0.375, 11.982, 10.63], [11.928, 13.807, 12.212], [4.115, 14.041, 5.158], [7.613, 4.16, 3.993], [0.52, 5.124, 10.323], [3.928, 11.27, 12.48], [2.572, 1.351, 14.106], [11.206, 5.898, 14.297], [10.207, 10.261, 10.31], [7.511, 10.136, 13.934], [7.067, 3.528, 6.384], [5.386, 13.174, 1.0], [1.431, 7.451, 6.293], [0.754, 9.809, 3.829], [10.579, 3.528, 0.607], [0.136, 4.586, 14.08], [6.336, 11.919, 12.392], [7.836, 10.386, 9.569], [4.832, 9.73, 2.833], [2.597, 4.109, 8.072], [3.909, 2.002, 7.968], [8.729, 6.986, 9.79], [8.06, 0.696, 2.398], [3.555, 3.224, 11.491], [12.357, 6.399, 7.634], [8.498, 7.25, 7.133], [4.615, 6.618, 5.706], [10.631, 3.325, 7.245], [13.089, 0.783, 1.335], [11.024, 4.454, 5.059], [9.509, 11.276, 6.511], [11.765, 3.794, 2.816], [12.028, 11.822, 3.282], [3.088, 12.203, 8.672], [2.733, 8.317, 0.115], [5.857, 6.717, 1.944], [4.211, 10.607, 5.182], [11.915, 8.108, 4.712], [10.563, 13.872, 8.492]], "S": [[1.569, 2.54, 12.206], [9.249, 5.748, 4.808], [0.535, 3.535, 8.619], [2.554, 5.199, 6.152], [13.332, 13.728, 10.362], [7.858, 9.898, 7.328], [5.388, 1.863, 6.284], [4.303, 5.243, 2.642], [5.099, 8.16, 0.408], [11.019, 8.081, 6.958], [0.912, 11.269, 8.613], [6.056, 13.96, 13.339], [2.013, 2.996, 1.404], [12.976, 5.522, 5.658], [8.603, 2.592, 7.835], [11.194, 4.89, 8.798], [8.943, 2.292, 3.838], [13.725, 9.37, 5.59], [5.465, 12.362, 5.957], [2.359, 6.045, 13.785], [10.629, 8.096, 10.524]], "Te": [[2.146, 0.194, 7.469], [11.546, 11.308, 8.235], [6.725, 8.074, 3.939], [5.205, 0.922, 2.494], [13.068, 12.892, 5.351], [8.607, 4.814, 11.28], [2.618, 13.223, 11.278], [12.827, 5.997, 12.308], [6.645, 8.413, 10.697], [13.519, 10.268, 1.82], [13.726, 10.086, 12.096], [3.334, 5.536, 10.198], [5.252, 3.444, 13.472], [7.114, 11.52, 1.972], [10.279, 10.477, 14.306], [0.037, 7.44, 8.869], [9.8, 0.305, 10.843], [7.685, 5.249, 0.844], [5.199, 1.694, 10.17], [10.919, 13.702, 1.802], [2.387, 7.883, 3.356], [6.504, 12.559, 9.859], [12.572, 2.433, 13.684], [6.098, 5.516, 7.767], [8.724, 13.737, 6.604], [8.695, 1.862, 14.278], [13.583, 2.089, 3.598], [3.767, 8.789, 7.23], [12.323, 1.342, 7.527], [2.012, 11.955, 4.694], [9.999, 10.279, 4.13], [0.779, 13.771, 0.58], [3.008, 9.012, 11.725], [3.261, 11.646, 0.68], [9.291, 7.676, 0.315], [13.03, 5.945, 1.933]]}}, "structure_relaxed_by_dft": {"cubic_cell_side_angstrom": 14.378, "positions_angstrom": {"Ge": [[6.691, 5.852, 12.714], [11.464, 0.612, 4.88], [3.453, 4.586, 0.703], [11.409, 11.444, 12.189], [0.384, 11.946, 10.735], [12.051, 13.896, 12.258], [3.816, 13.933, 5.063], [7.6, 4.305, 4.048], [0.398, 5.031, 10.318], [3.979, 11.322, 12.567], [2.62, 1.357, 14.155], [11.251, 6.01, 14.368], [10.195, 10.32, 10.321], [7.534, 10.202, 14.152], [7.052, 3.531, 6.418], [5.399, 13.36, 1.032], [1.723, 7.631, 6.421], [0.685, 9.761, 3.94], [10.6, 3.597, 0.521], [0.128, 4.649, 14.086], [6.41, 11.96, 12.492], [7.838, 10.421, 9.581], [4.965, 9.831, 2.835], [2.579, 4.138, 8.072], [3.955, 2.057, 7.886], [8.797, 7.022, 9.824], [8.054, 0.801, 2.391], [3.535, 3.207, 11.517], [12.364, 6.42, 7.664], [8.487, 7.298, 7.207], [4.822, 6.45, 5.782], [10.669, 3.309, 7.228], [13.102, 0.791, 1.26], [11.052, 4.483, 5.086], [9.504, 11.351, 6.519], [11.698, 3.827, 2.797], [12.064, 11.869, 3.258], [3.064, 12.168, 8.678], [2.801, 8.348, 0.179], [5.899, 6.751, 1.94], [4.444, 10.521, 5.271], [11.868, 8.095, 4.718], [10.512, 14.002, 8.519]], "S": [[1.582, 2.424, 12.186], [9.287, 5.825, 4.943], [0.515, 3.49, 8.568], [2.559, 5.322, 6.174], [13.369, 13.646, 10.327], [7.868, 9.965, 7.33], [5.397, 1.925, 6.174], [4.333, 5.269, 2.634], [5.188, 8.159, 0.344], [10.983, 8.094, 6.997], [0.943, 11.159, 8.744], [6.117, 14.031, 13.396], [2.014, 3.04, 1.361], [12.99, 5.557, 5.675], [8.662, 2.497, 7.777], [11.207, 4.866, 8.802], [8.949, 2.436, 3.764], [13.643, 9.333, 5.636], [5.391, 12.482, 5.98], [2.439, 6.095, 13.794], [10.673, 8.154, 10.572]], "Te": [[2.196, 0.206, 7.417], [11.54, 11.487, 8.24], [6.827, 8.144, 3.901], [5.296, 1.138, 2.459], [13.211, 12.973, 5.259], [8.676, 4.809, 11.277], [2.643, 13.237, 11.295], [12.762, 5.982, 12.304], [6.707, 8.425, 10.751], [13.635, 10.326, 1.858], [13.69, 10.127, 12.221], [3.189, 5.527, 10.251], [5.262, 3.457, 13.48], [7.129, 11.7, 2.077], [10.336, 10.474, 0.017], [14.339, 7.42, 8.961], [9.904, 0.496, 10.879], [7.685, 5.207, 0.852], [5.208, 1.755, 10.12], [10.934, 13.707, 1.719], [2.403, 7.897, 3.518], [6.572, 12.623, 9.941], [12.642, 2.508, 13.692], [6.125, 5.395, 7.986], [8.686, 13.816, 6.631], [8.845, 1.82, 14.238], [13.519, 2.099, 3.556], [4.198, 8.682, 7.313], [12.357, 1.31, 7.493], [2.049, 11.625, 5.25], [10.0, 10.337, 4.127], [0.818, 13.849, 0.661], [3.005, 9.066, 11.858], [3.31, 11.751, 0.72], [9.265, 7.737, 0.27], [13.114, 5.931, 1.91]]}}, "run_times": ["melt and quench on a learned NEP in LAMMPS, and an anneal on PET-MAD-S 1.6, 6 runs (100 atoms): 740 to 1,428 s each on 4 vCPUs (AMD EPYC, Intel Xeon).", "r²SCAN+rVV10 relaxation in VASP, 6 runs (100 atoms): 584 to 1,436 s each on 16 vCPUs (AMD EPYC, Intel Xeon).", "r²SCAN response to a field in VASP, with no result: 222 s on 16 vCPUs (AMD EPYC).", "r²SCAN+rVV10 elastic constants in VASP, 6 runs (100 atoms): 549 to 1,567 s each on 16 vCPUs (AMD EPYC, Intel Xeon).", "HSE06 levels in VASP, 4 runs (100 atoms): 179 to 328 s each on 16 vCPUs (AMD EPYC).", "r²SCAN optical spectrum in VASP, 4 runs (100 atoms): 441 to 985 s each on 16 vCPUs (AMD EPYC, Intel Xeon).", "r²SCAN response to a field in VASP, 3 runs (100 atoms): 3,383 to 5,548 s each on 16 vCPUs (AMD EPYC).", "r²SCAN+rVV10 force constants in VASP, 3 runs (100 atoms): 565 to 914 s each on 16 vCPUs (AMD EPYC, Intel Xeon)."]}